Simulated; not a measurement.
{"formula": "TiSiO4", "space_group": "F-43m", "property": "effective masses", "method": {"name": "r²SCAN without spin–orbit coupling or phonons, as the bare bands' conductivity masses, averaged over each edge's carriers at 300 K", "program": "The DFT code and BoltzTraP2 26.3.1"}, "notes": ["The distance to the next band is the least at one k-point, among the states within 0.1 eV of the edge.", "The remaining notes are on the crystal's structure and ground state.", "In a wide-gap oxide of Ti, V, Nb, Ta, Mo or W, the gap in r²SCAN is typically 0 to 15% below the measured edge of absorption, by our tests."], "caution": "Some of these results are doubtful; see the notes after them.", "values": {"electron_mass_mₑ": 4.4, "electron_density_of_states_mass_mₑ": 8.5, "effective_density_of_conduction_states_at_300_K_per_cm3": 6.2e+20, "conduction_bottom_at": "X", "distance_to_the_next_conduction_band_eV": 0.4, "hole_mass_mₑ": 1.9, "hole_density_of_states_mass_mₑ": 11, "effective_density_of_valence_states_at_300_K_per_cm3": 9.6e+20, "valence_top_at": "L", "distance_to_the_next_valence_band_eV": 0.0}, "structure": {"cell": {"a": 7.89}, "sites": [["Ti", "4a", 0, 0, 0], ["Si", "4c", 0.25, 0.25, 0.25], ["O", "16e", 0.1316, 0.1316, 0.1316]], "relaxed_in": "r²SCAN", "starting_structure": "a calculated one from the Alexandria database"}, "ground_state": {"method": "r²SCAN", "program": "dft", "energy_above_hull_meV_per_atom": 85, "magnetic_order": "none"}, "notes_on_the_results": {"on_the_method": {"known_error": "We have no test on bands as narrow as its electrons', whose masses depend strongly on the functional, and whose real carriers often hop as small polarons, while in our tests the holes' masses of nine semiconductors were 13% off HSE06's."}}, "run_times": {"this_property": ["r²SCAN single point with band energies, 6 runs (6 atoms, 4×4×4 k-mesh): from 5 s (bands at 14 k-points) to 23 s (bands at 320 k-points) on 4 vCPUs (AMD EPYC), summing to 78 s.", "BoltzTraP2, band interpolation and Boltzmann transport (6 atoms, 5 bands, 340 irreducible k-points): 14 s on 4 vCPUs (Intel Xeon).", "Together these used 6.1 vCPU-minutes."]}}